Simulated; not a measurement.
{"formula": "Zn2AlAsO6", "space_group": "C2/c", "property": "Seebeck coefficient against doping and temperature", "of": {"carriers": "holes"}, "method": {"name": "Boltzmann equation at a constant relaxation time, on HSE06's bands with spin–orbit coupling, as our own script fitted them to its levels and r²SCAN's", "program": "The DFT code and BoltzTraP2 26.3.1", "known_error": "In our only tests with gaps over 1 eV in r²SCAN, on three oxides and TiCoSb, whose gaps reach 2.2 eV, it fell short of all 14 measured coefficients, typically by a third."}, "notes": ["BoltzTraP2 interpolated the bands from 350 k-points that symmetry leaves distinct, and misses further points near the edges by about 2 meV.", "Each mass is that of one parabolic band with as many holes and the same conductivity or Seebeck coefficient.", "The values without an axis are for grains of all orientations side by side. In so low a symmetry the axes are the conductivity's principal ones, which are found anew at each doping and temperature.", "While one sign of carrier conducts, the coefficient depends on how the relaxation time changes with energy, and not on its length. The second set of values has scattering in proportion to the density of states, which in doped crystals missed measurements by more, nearly always falling short, and sometimes had the wrong sign.", "Doping only moves the Fermi level in the static crystal's bands, which is crude at 10²¹ per cm³. Phonon drag and polarons are left out, and whether the crystal can be so doped or so heated isn't calculated.", "The remaining notes are on the crystal's structure and ground state.", "The gap in r²SCAN is typically 20 to 30% too narrow, by our tests."], "caution": "Some of these results are doubtful; see the notes after them.", "structure": {"cell": {"a": 9.525, "b": 8.597, "c": 4.989, "beta": 97.34}, "sites": [["Zn", "8f", 0.1886, 0.0986, 0.2906], ["Al", "4e", 0, 0.4146, 0.25], ["As", "4e", 0, 0.7623, 0.25], ["O", "8f", 0.1003, 0.2667, 0.0804], ["O", "8f", 0.1033, 0.4153, 0.6149], ["O", "8f", 0.1238, 0.105, 0.6459]], "relaxed_in": "r²SCAN", "starting_structure": "a calculated one from the Alexandria database"}, "values": {"net_doping_per_cm3": [1e+18, 1e+19, 1e+20, 1e+21], "seebeck_coefficient_microvolt_per_K": {"300 K": [760, 562, 364, 168], "600 K": [811, 613, 414, 215], "900 K": [841, 642, 444, 245]}, "seebeck_coefficient_with_scattering_by_density_of_states_microvolt_per_K": {"300 K": [704, 506, 312, 142], "600 K": [792, 594, 396, 203], "900 K": [826, 627, 429, 231]}, "seebeck_coefficient_by_axis_microvolt_per_K": {"best conducting": {"300 K": [768, 570, 372, 174], "600 K": [809, 611, 412, 211], "900 K": [831, 633, 434, 234]}, "second": {"300 K": [718, 520, 323, 132], "600 K": [799, 601, 403, 239], "900 K": [872, 673, 475, 278]}, "third": {"300 K": [772, 574, 376, 181], "600 K": [833, 635, 437, 211], "900 K": [857, 659, 461, 268]}}, "conductivity_over_relaxation_time_1e18_per_ohm_m_s": {"300 K": [0.01, 0.1, 1.0, 9.8], "600 K": [0.0079, 0.079, 0.79, 7.4], "900 K": [0.0062, 0.062, 0.61, 5.9]}, "conductivity_over_relaxation_time_by_axis_1e18_per_ohm_m_s": {"best conducting": {"300 K": [0.022, 0.22, 2.2, 22], "600 K": [0.017, 0.17, 1.7, 16], "900 K": [0.013, 0.13, 1.3, 12]}, "second": {"300 K": [0.0055, 0.055, 0.54, 4.3], "600 K": [0.0033, 0.033, 0.33, 3.0], "900 K": [0.0027, 0.027, 0.27, 2.6]}, "third": {"300 K": [0.0036, 0.036, 0.35, 3.4], "600 K": [0.0031, 0.031, 0.3, 2.9], "900 K": [0.0026, 0.026, 0.26, 2.5]}}, "fermi_level_below_the_valence_band_top_eV": {"300 K": [-0.16, -0.1, -0.04, 0.03], "600 K": [-0.39, -0.27, -0.15, -0.02], "900 K": [-0.62, -0.45, -0.27, -0.08]}, "conductivity_mass_in_electron_masses": {"300 K": [2.7, 2.7, 2.7, 2.9], "600 K": [3.6, 3.6, 3.6, 3.8], "900 K": [4.6, 4.6, 4.6, 4.8]}, "seebeck_mass_in_electron_masses": {"300 K": [7.9, 7.9, 7.8, 7.3], "600 K": [5.8, 5.8, 5.8, 5.5], "900 K": [4.9, 4.9, 4.9, 4.7]}, "highest_power_factor_over_relaxation_time_1e10_W_per_m_K2_s": {"300 K": 28, "600 K": 34, "900 K": 35}, "doping_at_that_power_factor_per_cm3": {"300 K": 9e+20, "600 K": 1e+21, "900 K": 1e+21}, "seebeck_coefficient_at_that_power_factor_microvolt_per_K": {"300 K": 181, "600 K": 215, "900 K": 245}, "gap_of_these_bands_eV": 4.32}, "ground_state": {"method": "r²SCAN", "program": "dft", "energy_above_hull_meV_per_atom": 41, "magnetic_order": "none"}, "notes_on_the_results": {"notes": ["The bands are r²SCAN's, corrected by a fit to HSE06's own levels at 41 k-points. Near the edges the fit misses a point that is left out of it by about 5 meV, on average.", "The bands have a gap of 4.32 eV, against a gap of 3.08 eV in r²SCAN with spin–orbit coupling.", "Within 0.3 eV of their top, the valence bands have maxima at the zone-boundary point k = (1, 0, 0) (one valley), at a point near k = (0.13, 0.33, −0.31) (2 valleys, 0.02 eV lower) and at a point near k = (0.57, 0, −0.43) (2 valleys, 0.25 eV lower). Here k is in the reciprocal axes of the conventional cell. Valleys with a barrier of under 15 meV between them count as one.", "The highest power factor is sought among the dopings of 10¹⁷ to 10²¹ per cm³ that give the coefficient the carriers' own sign, and leave the Fermi level within 0.5 eV of the gap. At 600 and 900 K it is still rising at one of those limits."]}, "run_times": {"this_property": ["r²SCAN+SOC single point with band energies, 7 runs (20 atoms, 48 k-points): from 14 s (bands at 11 k-points) to 61 s (bands at 96 k-points) on 16 vCPUs (Intel Xeon), summing to 5.1 min.", "Gaussian-process model of a hybrid's correction to the bands, 3 runs: 2 to 3 s each on 4 vCPUs (AMD EPYC), summing to 8 s.", "HSE06+SOC single point with band energies, 3 runs (20 atoms, 24 k-points, light settings): from 3.1 min (bands at 9 k-points) to 4.7 min (bands at 12 k-points) on 16 vCPUs (Intel Xeon), summing to 11 min.", "BoltzTraP2, band interpolation and Boltzmann transport (20 atoms, 11 bands, 350 irreducible k-points): 6 s on 4 vCPUs (AMD EPYC).", "BoltzTraP2, band interpolation and search for valleys (20 atoms, 11 bands, 350 irreducible k-points): 4 s on 4 vCPUs (AMD EPYC).", "Together these used 4.4 vCPU-hours."]}}